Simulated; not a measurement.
{"formula": "C22H36N2O8S2", "space_group": "P-1", "property": "band gap", "method": {"name": "HSE06, without phonons or spin–orbit coupling, but for the values that name the coupling", "program": "dft", "known_error": ""}, "notes": ["Coordinates of k are in the reciprocal axes of the conventional cell."], "values": {"band_gap_eV": 3.97, "gap_type": "direct", "valence_top_at": "zone-boundary point k = (0.5, −0.5, 0)", "conduction_bottom_at": "zone-boundary point k = (0.5, −0.5, 0)", "least_direct_gap_eV": 3.97, "band_gap_with_spin_orbit_eV": 3.97}, "structure": {"cell": {"a": 5.644, "b": 8.365, "c": 13.565, "alpha": 93.09, "beta": 97.56, "gamma": 106.95}, "sites": [["C", "2i", 0.0257, 0.1677, 0.1037], ["C", "2i", -0.0089, 0.1882, 0.5858], ["C", "2i", 0.0772, 0.0386, 0.0485], ["C", "2i", 0.1437, 0.707, 0.3629], ["C", "2i", 0.1725, 0.2426, 0.1939], ["C", "2i", 0.1635, 0.1268, 0.6595], ["C", "2i", 0.2816, 0.9858, 0.0882], ["C", "2i", 0.2852, 0.4803, 0.9305], ["C", "2i", 0.3744, 0.1887, 0.231], ["C", "2i", 0.4287, 0.0597, 0.1783], ["C", "2i", 0.4612, 0.3758, 0.9216], ["H", "2i", -0.0099, 0.4026, 0.6818], ["H", "2i", 0.0287, 0.3144, 0.4561], ["H", "2i", 0.1283, 0.3405, 0.2363], ["H", "2i", 0.1473, 0.9172, 0.4602], ["H", "2i", 0.0535, 0.0483, 0.7092], ["H", "2i", 0.131, 0.788, 0.9231], ["H", "2i", 0.1323, 0.4145, 0.97], ["H", "2i", 0.259, 0.7837, 0.314], ["H", "2i", 0.2525, 0.2263, 0.4846], ["H", "2i", 0.2668, 0.6632, 0.4165], ["H", "2i", 0.206, 0.5032, 0.8565], ["H", "2i", 0.2656, 0.4006, 0.5527], ["H", "2i", 0.2622, 0.0526, 0.6221], ["H", "2i", 0.3033, 0.2339, 0.7043], ["H", "2i", 0.3289, 0.8866, 0.0482], ["H", "2i", 0.3559, 0.2487, 0.8885], ["H", "2i", 0.3986, 0.5662, 0.1254], ["H", "2i", 0.4126, 0.981, 0.7926], ["O", "2i", 0.1876, 0.7033, 0.658], ["O", "2i", 0.4164, 0.6409, 0.9825], ["O", "2i", 0.4565, 0.1476, 0.4187], ["O", "2i", 0.4944, 0.4307, 0.3734], ["N", "2i", 0.1433, 0.2898, 0.5157], ["S", "2i", 0.4516, 0.727, 0.6502]], "relaxed_in": "r²SCAN+rVV10", "starting_structure": "a measured one from the Crystallography Open Database"}, "ground_state": {"method": "r²SCAN+rVV10", "program": "dft", "energy_above_hull_meV_per_atom": 142, "band_gap_eV": 3.25, "magnetic_order": "none"}, "notes_on_the_results": {"notes": ["Spin–orbit coupling doesn't change the gap in r²SCAN on this structure, and so is taken not to change HSE06's.", "The remaining notes are on the crystal's structure and ground state.", "Its volume ends 9% smaller and its cell's c ends 6% shorter than in the measured structure from which it began. The calculation leaves out thermal and zero-point expansion."]}, "run_times": {"this_property": ["HSE06 single point with band energies (70 atoms, 16 k-points, bands at 4 k-points): 37 s on 32 vCPUs (AMD EPYC).", "r²SCAN single point, 2 runs (70 atoms): 6 s (16 k-points) and 15 s (80 k-points) on 16 vCPUs (AMD EPYC).", "r²SCAN single point with band energies, 2 runs (70 atoms, 16 k-points): 18 s (bands at 15 k-points) and 24 s (bands at 53 k-points) on 16 vCPUs (Intel Xeon).", "r²SCAN+SOC single point with band energies (70 atoms, 16 k-points, with a search for the band edges over many further k-points): 24 s on 16 vCPUs (Intel Xeon).", "Together these used 43 vCPU-minutes.", "Of these, the runs added for a study of the band edges with spin–orbit coupling (methods run: r²SCAN, r²SCAN+SOC) used 23 vCPU-minutes.", "A calculation may also rest on runs that weren't added for it."]}}